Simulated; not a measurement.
{"formula": "Mn3(PO4)2", "space_group": "P2_1/c", "property": "refractive index and optical absorption", "method": {"name": "r²SCAN+U by independent particles, moved to HSE06's gap, without excitons, local fields, phonons or spin–orbit coupling", "program": "dft", "known_error": "We have no test on magnets, and in our tests on 54 other crystals with direct gaps over 1.2 eV, it missed the refractive index measured below the gap by 3% on average."}, "notes": ["In a magnet one shift for all transitions is crude, and those within an ion's own shell, which colour many such crystals, are missing.", "The onsets share the error of HSE06's gap. We have no test on such salts of divalent manganese, and in our tests on ten ionic halides without moments, to which it gave 4 to 6 eV, HSE06 was 1.1 to 2.6 eV narrower than the measured band gap.", "The remaining notes are on the crystal's structure and ground state.", "In our tests on oxides of divalent Mn or Ni, the gap in r²SCAN with a U was mostly too narrow, by up to 1.8 eV.", "r²SCAN+U can choose the wrong magnetic order, or give one to a crystal that really has none."], "caution": "The crystal's structure or ground state is in some doubt; see the notes after the results.", "structure": {"cell": {"a": 8.793, "b": 11.509, "c": 6.261, "beta": 98.9}, "sites": [["Mn", "4e", 0.0581, 0.115, 0.1514], ["Mn", "4e", 0.2744, 0.0747, 0.6686], ["Mn", "4e", 0.3656, 0.6944, 0.6261], ["P", "4e", 0.0875, 0.6393, 0.888], ["P", "4e", 0.3929, 0.086, 0.1922], ["O", "4e", 0.0646, 0.205, 0.604], ["O", "4e", 0.0722, 0.5678, 0.6765], ["O", "4e", 0.1251, 0.567, 0.0952], ["O", "4e", 0.2186, 0.7272, 0.8745], ["O", "4e", 0.2711, 0.0819, 0.9874], ["O", "4e", 0.2992, 0.1243, 0.3678], ["O", "4e", 0.4677, 0.5348, 0.7413], ["O", "4e", 0.4819, 0.6766, 0.3321]], "relaxed_in": "r²SCAN+U (U = 1.7 eV on Mn)", "starting_structure": "a calculated one from the Materials Project"}, "values": {"refractive_index_at_long_wavelengths": 1.7, "electronic_permittivity": 2.9, "refractive_index_at_589_nm": 1.72, "refractive_index_at_589_nm_by_polarisation": {"along b": 1.71, "at 40° from a": 1.72, "at 31° from c": 1.73}, "birefringence_at_long_wavelengths": 0.012, "birefringence_at_589_nm": 0.013, "abbe_number": 58, "onset_of_direct_absorption_at_1_per_μm_eV": 5.53, "onset_above_band_gap_eV": 1.25, "onset_of_direct_absorption_at_10_per_μm_eV": 6.94, "direct_absorption_at_589_nm_per_μm": 0, "efficiency_of_an_ideal_solar_cell_0.5_μm_thick_by_direct_absorption_percent": 0.0}, "ground_state": {"method": "r²SCAN+U", "program": "dft", "energy_above_hull_meV_per_atom": 0, "magnetic_order": "ferrimagnetic", "kind_of_order_is_decided_in_this_method": false}, "notes_on_the_results": {"notes": ["Every transition is moved up by 1.09 eV, which makes the least direct gap 4.54 eV, as in HSE06. The band gap in HSE06 is 4.28 eV, and without a phonon or the flip of a spin nothing is absorbed between the two.", "The transition across r²SCAN+U's least direct gap, at Γ, is forbidden or nearly so: its Kane energy 2|p|²/m is under 0.01 eV. The first transition at that point whose mean Kane energy is 1 eV or more lies 2.44 eV higher.", "Direct absorption that is under 1 per μm, but can still matter in a thick piece, begins at the least direct gap of 4.54 eV.", "Some polarisation reaches 1 per μm at 5.51 eV, and at 5.69 eV all of them do, a spread of 0.18 eV. The first polarisation lies at 25° from a and the last along b, 90° apart.", "Up to 12 eV, the mean ε₂, smoothed by 0.1 eV, has a peak of 2.9 at 11.1 eV.", "The remaining notes are on the crystal's structure and ground state.", "The magnetic order is undecided, since the lowest states are too close to rank with confidence.", "The gap depends on the order: in r²SCAN+U and on the same k-points, another state, with opposed spins and no net moment, has a gap that is 0.22 eV wider."]}, "run_times": {"this_property": ["HSE06 single point with band energies (52 atoms, 12 k-points, bands at 7 k-points, spin-polarised): 2.2 min on 32 vCPUs (Intel Xeon).", "r²SCAN+U single point with independent-particle optics (52 atoms, 72 k-points, 36-point k-mesh for the optics, 417 bands, k·p interpolation between the k-points, spin-polarised): 3.2 min on 16 vCPUs (AMD EPYC).", "r²SCAN+U single point with independent-particle optics (52 atoms, 72 k-points, 1 k-point for the optics, 137 empty bands, spin-polarised): 4.6 min on 16 vCPUs (AMD EPYC).", "Together these used 3.3 vCPU-hours."]}}